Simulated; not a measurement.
{"material": "amorphous GaYO₃ on SiGe", "family": "amorphous insulators on silicon, germanium and other cubic channels", "design": {"channel": "SiGe", "host": "Ga", "guest": "Y", "share": 0.5, "nitrogen": 0}, "what": "one periodic stack of amorphous GaYO₃ and SiGe(001), with two interfaces", "formula": "Ga25Y25Ge44O91Si44", "method": "A stack is periodic, with two abrupt interfaces on SiGe(001), and has no native oxide, interlayer, hydrogen or fixed charge. The insulator has just enough extra anions to take the electrons of the faces' cut bonds. The channel is an unstrained, ordered cell of eight atoms, and not a random alloy. The insulator was melted and quenched between the faces by the learned potential PET-MAD, with every mass set to 25 u, under restraints that keep the channel whole, its back bonds free of anions, the anions apart and the film unpolarised. Then r²SCAN relaxed it for up to about eight steps at one k-point, with the channel's inner planes held, and lined up the two sides by the potentials at their atoms. The insulator's edges are medians over 6 cells of the glass alone, which PET-MAD quenched and r²SCAN relaxed. They are from PBE0 with 1/ε∞ of exact exchange, in one snapshot of PET-MAD's zero-point and 300 K vibrations. The channel's edges are HSE06's at r²SCAN's lattice, with the valence edge raised as spin–orbit coupling raises r²SCAN's. The code is our DFT code, but for the channel's lattice and spin–orbit shift and the glass's ε∞, which are VASP's.", "check_against_measurements": {"summary": "This method failed its check, against internal photoemission from one group on 12 channels and photoemission from seven groups on silicon. Between channels, a change in the insulator's conduction edge over the channel's valence edge was 0.68 eV off (root mean square), where 0.5 was allowed and predicting no change gives 0.70. A change of insulator was 0.69 eV off for electrons, against 0.64, and 0.87 for holes, against 0.92. Without silica, both were about twice as far off as predicting no change. Against internal photoemission, the conduction edges of insulators other than silica lay 0.5 eV too low on silicon, on average, and 0.5 eV too high on germanium. Barriers for holes were 0.7 eV too high on average, and Al₂O₃'s and HfO₂'s on silicon 0.9 to 2.3 eV too high. Nine of the alloy channels weren't compared, SiGe among them. The channel's gap, which the barrier for electrons subtracts, is unchecked, as are the density, the permittivity and the bonds.", "properties": {}}, "caveats": ["The potential feels no long-range field, and it sets where the ions near the interface end up, and so the interface's dipole. Melting eight pairs again in r²SCAN moved their mean barriers by up to 0.7 eV, and the standard errors leave that out.", "A stack has a gap if r²SCAN gives it over 0.3 eV at its one k-point. The others are averaged in, and the mean is unsound if they are the majority.", "By our own rule, a cell is partly crystallised if its cations' strongest Bragg peak is over half a perfect crystal's. Glassy ones have 0.15 to 0.4 of it, and some lie between.", "The hybrid's gaps of these glasses can miss those of real films by about 2 eV either way. Silica's is 9.9 eV against a measured 8.9 (Afanas'ev and Stesmans, 2000)."], "this_stack": {"electron_barrier_ev": 0.974, "hole_barrier_ev": 3.569, "r2scan_gap_at_one_k_point_ev": 1.059}, "mean_of_all_stacks": {"electron_barrier_ev": 0.997, "hole_barrier_ev": 3.546, "percent_with_a_gap": 90.0}, "partly_crystallised": false, "strongest_bragg_peak_of_the_cations": 0.217, "mean_atom_of_the_channel_faces": {"bonds_to_insulator_anions": 2.062, "bonds_to_insulator_cations": 0.0, "bonds_along_the_face": 0.0, "share_with_under_four_bonds": 0.0}, "largest_force_left_ev_angstrom": 0.086, "quench_ps": 14.4, "structure_from_learned_potential": {"lattice_angstrom": [[11.106, 0.0, 0.0], [0.0, 11.106, 0.0], [0.0, 0.0, 31.688]], "sites_fractional": [["Si", 0.0007, 0.9584, 0.4368], ["Ge", 0.2636, 0.261, 0.4371], ["Si", 0.0206, 0.5167, 0.4391], ["Ge", 0.2327, 0.7264, 0.438], ["Si", 0.5285, 0.0251, 0.4431], ["Ge", 0.7381, 0.2415, 0.4436], ["Si", 0.4799, 0.4643, 0.4383], ["Ge", 0.7558, 0.7705, 0.4382], ["Si", 0.1215, 0.3778, 0.3946], ["Ge", 0.3866, 0.1213, 0.3955], ["Si", 0.1266, 0.862, 0.3898], ["Ge", 0.3862, 0.6194, 0.3971], ["Si", 0.6199, 0.3665, 0.394], ["Ge", 0.8924, 0.1247, 0.4011], ["Si", 0.6185, 0.8841, 0.3953], ["Ge", 0.8759, 0.6217, 0.3966], ["Si", 0.0036, 0.2493, 0.3521], ["Ge", 0.2503, 0.0013, 0.3514], ["Si", 0.9971, 0.7432, 0.3494], ["Ge", 0.25, 0.5023, 0.3514], ["Si", 0.5017, 0.2462, 0.3495], ["Ge", 0.7522, 0.0068, 0.3531], ["Si", 0.5036, 0.751, 0.3523], ["Ge", 0.7451, 0.4989, 0.3523], ["Si", 0.1223, 0.125, 0.3067], ["Ge", 0.3778, 0.375, 0.3067], ["Si", 0.1223, 0.625, 0.3067], ["Ge", 0.3778, 0.875, 0.3067], ["Si", 0.6223, 0.125, 0.3067], ["Ge", 0.8778, 0.375, 0.3067], ["Si", 0.6223, 0.625, 0.3067], ["Ge", 0.8778, 0.875, 0.3067], ["Si", 0.0027, 0.0, 0.2629], ["Ge", 0.2472, 0.25, 0.2629], ["Si", 0.0027, 0.5, 0.2629], ["Ge", 0.2472, 0.75, 0.2629], ["Si", 0.5027, 0.0, 0.2629], ["Ge", 0.7472, 0.25, 0.2629], ["Si", 0.5027, 0.5, 0.2629], ["Ge", 0.7472, 0.75, 0.2629], ["Si", 0.1223, 0.375, 0.2191], ["Ge", 0.3778, 0.125, 0.2191], ["Si", 0.1223, 0.875, 0.2191], ["Ge", 0.3778, 0.625, 0.2191], ["Si", 0.6223, 0.375, 0.2191], ["Ge", 0.8778, 0.125, 0.2191], ["Si", 0.6223, 0.875, 0.2191], ["Ge", 0.8778, 0.625, 0.2191], ["Si", 0.0027, 0.25, 0.1752], ["Ge", 0.2472, 0.0, 0.1752], ["Si", 0.0027, 0.75, 0.1752], ["Ge", 0.2472, 0.5, 0.1752], ["Si", 0.5027, 0.25, 0.1752], ["Ge", 0.7472, 0.0, 0.1752], ["Si", 0.5027, 0.75, 0.1752], ["Ge", 0.7472, 0.5, 0.1752], ["Si", 0.1223, 0.125, 0.1314], ["Ge", 0.3778, 0.375, 0.1314], ["Si", 0.1223, 0.625, 0.1314], ["Ge", 0.3778, 0.875, 0.1314], ["Si", 0.6223, 0.125, 0.1314], ["Ge", 0.8778, 0.375, 0.1314], ["Si", 0.6223, 0.625, 0.1314], ["Ge", 0.8778, 0.875, 0.1314], ["Si", 0.0039, 0.0023, 0.0883], ["Ge", 0.2443, 0.2508, 0.0873], ["Si", 0.0008, 0.5054, 0.0864], ["Ge", 0.2507, 0.7481, 0.0845], ["Si", 0.5039, 0.0028, 0.0873], ["Ge", 0.7461, 0.2469, 0.0866], ["Si", 0.499, 0.5067, 0.087], ["Ge", 0.7518, 0.7454, 0.0861], ["Si", 0.115, 0.3747, 0.0437], ["Ge", 0.3834, 0.1329, 0.0443], ["Si", 0.123, 0.8819, 0.0439], ["Ge", 0.3921, 0.6365, 0.0376], ["Si", 0.6168, 0.3771, 0.0457], ["Ge", 0.8892, 0.1311, 0.0436], ["Si", 0.6254, 0.8763, 0.0451], ["Ge", 0.8862, 0.6309, 0.0381], ["Si", 0.9929, 0.2611, 0.9953], ["Ge", 0.2363, 0.0271, 0.0018], ["Si", 0.9951, 0.7838, 0.9958], ["Ge", 0.2585, 0.4874, 0.0023], ["Si", 0.4769, 0.2804, 0.0005], ["Ge", 0.7772, 0.9823, 0.0041], ["Si", 0.5196, 0.7738, 0.9924], ["Ge", 0.7615, 0.476, 0.0018], ["Y", 0.7862, 0.1688, 0.8126], ["O", 0.7919, 0.3615, 0.7923], ["O", 0.0245, 0.0015, 0.9087], ["O", 0.5029, 0.0685, 0.5866], ["Y", 0.7139, 0.1571, 0.6883], ["Y", 0.8462, 0.8745, 0.5252], ["O", 0.7678, 0.0217, 0.8668], ["O", 0.057, 0.3216, 0.6443], ["Ga", 0.3287, 0.8014, 0.6847], ["O", 0.8705, 0.3568, 0.9899], ["Ga", 0.7638, 0.7003, 0.7678], ["O", 0.7056, 0.4835, 0.9498], ["Ga", 0.8627, 0.4835, 0.8231], ["O", 0.0612, 0.6696, 0.7187], ["O", 0.9631, 0.7317, 0.639], ["O", 0.8247, 0.8535, 0.7879], ["O", 0.98, 0.4068, 0.8555], ["O", 0.8428, 0.127, 0.7425], ["O", 0.7508, 0.9518, 0.5822], ["O", 0.0666, 0.541, 0.5794], ["Ga", 0.1719, 0.8712, 0.5199], ["Y", 0.3355, 0.322, 0.9099], ["Ga", 0.7465, 0.3708, 0.63], ["Y", 0.5872, 0.4186, 0.8418], ["O", 0.2721, 0.4579, 0.8685], ["O", 0.7113, 0.7724, 0.4906], ["O", 0.1262, 0.1477, 0.9895], ["O", 0.4575, 0.9955, 0.4854], ["O", 0.64, 0.2466, 0.6263], ["O", 0.7757, 0.6182, 0.715], ["O", 0.3672, 0.3709, 0.983], ["O", 0.7492, 0.0362, 0.9509], ["O", 0.6155, 0.7829, 0.7486], ["O", 0.4386, 0.9055, 0.7956], ["O", 0.5349, 0.3484, 0.7771], ["Y", 0.582, 0.9147, 0.6172], ["O", 0.4231, 0.8659, 0.9728], ["O", 0.4711, 0.5762, 0.8601], ["Ga", 0.4378, 0.2639, 0.7426], ["O", 0.1514, 0.5299, 0.7916], ["Y", 0.1836, 0.3875, 0.598], ["O", 0.12, 0.6168, 0.4528], ["O", 0.2281, 0.0053, 0.8279], ["O", 0.0461, 0.0698, 0.5976], ["O", 0.2943, 0.7952, 0.8909], ["O", 0.5323, 0.2677, 0.5385], ["Ga", 0.1768, 0.4006, 0.7552], ["O", 0.2004, 0.5044, 0.9502], ["O", 0.6253, 0.7178, 0.6178], ["O", 0.8072, 0.5234, 0.6277], ["O", 0.3496, 0.4054, 0.6365], ["Y", 0.9826, 0.2375, 0.7057], ["O", 0.552, 0.5074, 0.4796], ["O", 0.9229, 0.5639, 0.9302], ["O", 0.7451, 0.3054, 0.4966], ["O", 0.375, 0.3712, 0.4535], ["O", 0.7545, 0.5129, 0.8661], ["Y", 0.9751, 0.9753, 0.7619], ["O", 0.9831, 0.9169, 0.6961], ["O", 0.4794, 0.8664, 0.6771], ["O", 0.6382, 0.1167, 0.4572], ["O", 0.0942, 0.8196, 0.798], ["Ga", 0.6093, 0.3997, 0.5175], ["O", 0.3197, 0.38, 0.7257], ["O", 0.8836, 0.141, 0.6518], ["O", 0.2072, 0.8205, 0.6475], ["Y", 0.1029, 0.8414, 0.8734], ["O", 0.8873, 0.8744, 0.4519], ["Y", 0.5185, 0.7186, 0.8128], ["Ga", 0.063, 0.6644, 0.7776], ["Ga", 0.3052, 0.6303, 0.8629], ["O", 0.0397, 0.8218, 0.5503], ["Ga", 0.1121, 0.1269, 0.9291], ["O", 0.9055, 0.6194, 0.7928], ["O", 0.5563, 0.4857, 0.6893], ["O", 0.2277, 0.2, 0.4875], ["Ga", 0.7237, 0.6203, 0.588], ["Y", 0.4283, 0.0876, 0.8267], ["O", 0.3152, 0.7081, 0.8096], ["Y", 0.8551, 0.3815, 0.9141], ["Y", 0.5906, 0.684, 0.6868], ["O", 0.0806, 0.9725, 0.4801], ["O", 0.608, 0.0882, 0.7913], ["O", 0.5194, 0.1899, 0.6984], ["O", 0.959, 0.4545, 0.4787], ["Y", 0.905, 0.4481, 0.5427], ["O", 0.109, 0.1133, 0.7339], ["O", 0.8729, 0.0792, 0.5237], ["Y", 0.4425, 0.2204, 0.6313], ["Ga", 0.3905, 0.4852, 0.6845], ["Ga", 0.2116, 0.0614, 0.6074], ["O", 0.802, 0.3536, 0.6886], ["O", 0.7018, 0.9693, 0.6701], ["Y", 0.0631, 0.1304, 0.5244], ["Ga", 0.2527, 0.0583, 0.7161], ["Ga", 0.865, 0.9679, 0.9145], ["O", 0.885, 0.8166, 0.8866], ["O", 0.8324, 0.2939, 0.5851], ["Ga", 0.133, 0.1495, 0.8295], ["O", 0.7247, 0.2686, 0.8738], ["O", 0.2552, 0.0179, 0.9446], ["Ga", 0.7756, 0.8684, 0.8431], ["Ga", 0.0748, 0.7903, 0.6793], ["O", 0.5195, 0.2257, 0.9562], ["O", 0.2371, 0.9953, 0.5517], ["Y", 0.5416, 0.9646, 0.7415], ["O", 0.9805, 0.0997, 0.8181], ["O", 0.3636, 0.1195, 0.756], ["O", 0.6515, 0.5792, 0.7891], ["O", 0.4719, 0.2587, 0.8672], ["Ga", 0.1339, 0.4328, 0.8401], ["O", 0.1743, 0.2969, 0.8031], ["O", 0.2689, 0.7805, 0.4886], ["O", 0.0396, 0.414, 0.7247], ["O", 0.6935, 0.4821, 0.5576], ["O", 0.9956, 0.2487, 0.9422], ["Y", 0.8827, 0.9494, 0.6379], ["Ga", 0.373, 0.9127, 0.92], ["O", 0.2899, 0.0825, 0.6592], ["Y", 0.3885, 0.1297, 0.5292], ["O", 0.6546, 0.771, 0.8584], ["Ga", 0.0052, 0.6909, 0.5841], ["Y", 0.6816, 0.4387, 0.7406], ["O", 0.2662, 0.8926, 0.7316], ["Ga", 0.9708, 0.222, 0.608], ["O", 0.8846, 0.8734, 0.979], ["O", 0.1903, 0.2032, 0.8842], ["O", 0.1266, 0.6408, 0.8731], ["Y", 0.6169, 0.1336, 0.9067], ["Y", 0.7446, 0.6604, 0.9122], ["Y", 0.7057, 0.1561, 0.5553], ["Ga", 0.0798, 0.6004, 0.9277], ["O", 0.045, 0.3008, 0.5566], ["O", 0.0784, 0.7504, 0.9555], ["O", 0.279, 0.2088, 0.5858], ["O", 0.6176, 0.7208, 0.9614], ["O", 0.473, 0.0073, 0.8885], ["O", 0.3829, 0.6477, 0.695], ["Ga", 0.2707, 0.8628, 0.7924], ["O", 0.8537, 0.6759, 0.5577], ["Y", 0.9337, 0.5431, 0.683]]}, "structure_after_r2scan": {"lattice_angstrom": [[11.106, 0.0, 0.0], [0.0, 11.106, 0.0], [0.0, 0.0, 31.688]], "sites_fractional": [["Si", 0.9961, 0.9591, 0.4359], ["Ge", 0.2613, 0.2624, 0.4368], ["Si", 0.0187, 0.5152, 0.4382], ["Ge", 0.2275, 0.7265, 0.4377], ["Si", 0.5255, 0.0246, 0.442], ["Ge", 0.7333, 0.2396, 0.4425], ["Si", 0.4764, 0.4649, 0.4373], ["Ge", 0.7551, 0.7707, 0.4364], ["Si", 0.1207, 0.3765, 0.3946], ["Ge", 0.3835, 0.123, 0.3956], ["Si", 0.1239, 0.8623, 0.3898], ["Ge", 0.3835, 0.6225, 0.3976], ["Si", 0.6175, 0.3663, 0.3937], ["Ge", 0.8906, 0.1274, 0.4014], ["Si", 0.6171, 0.8827, 0.3951], ["Ge", 0.8743, 0.6212, 0.3965], ["Si", 0.0029, 0.2496, 0.3516], ["Ge", 0.2495, 0.0001, 0.3511], ["Si", 0.9957, 0.7428, 0.3491], ["Ge", 0.2496, 0.5018, 0.3514], ["Si", 0.5, 0.2457, 0.3491], ["Ge", 0.7513, 0.0061, 0.353], ["Si", 0.5021, 0.7508, 0.3517], ["Ge", 0.7443, 0.4977, 0.3517], ["Si", 0.1223, 0.125, 0.3067], ["Ge", 0.3778, 0.375, 0.3067], ["Si", 0.1223, 0.625, 0.3067], ["Ge", 0.3778, 0.875, 0.3067], ["Si", 0.6223, 0.125, 0.3067], ["Ge", 0.8778, 0.375, 0.3067], ["Si", 0.6223, 0.625, 0.3067], ["Ge", 0.8778, 0.875, 0.3067], ["Si", 0.0027, 0.0, 0.2629], ["Ge", 0.2472, 0.25, 0.2629], ["Si", 0.0027, 0.5, 0.2629], ["Ge", 0.2472, 0.75, 0.2629], ["Si", 0.5027, 0.0, 0.2629], ["Ge", 0.7472, 0.25, 0.2629], ["Si", 0.5027, 0.5, 0.2629], ["Ge", 0.7472, 0.75, 0.2629], ["Si", 0.1223, 0.375, 0.2191], ["Ge", 0.3778, 0.125, 0.2191], ["Si", 0.1223, 0.875, 0.2191], ["Ge", 0.3778, 0.625, 0.2191], ["Si", 0.6223, 0.375, 0.2191], ["Ge", 0.8778, 0.125, 0.2191], ["Si", 0.6223, 0.875, 0.2191], ["Ge", 0.8778, 0.625, 0.2191], ["Si", 0.0027, 0.25, 0.1752], ["Ge", 0.2472, 0.0, 0.1752], ["Si", 0.0027, 0.75, 0.1752], ["Ge", 0.2472, 0.5, 0.1752], ["Si", 0.5027, 0.25, 0.1752], ["Ge", 0.7472, 0.0, 0.1752], ["Si", 0.5027, 0.75, 0.1752], ["Ge", 0.7472, 0.5, 0.1752], ["Si", 0.1223, 0.125, 0.1314], ["Ge", 0.3778, 0.375, 0.1314], ["Si", 0.1223, 0.625, 0.1314], ["Ge", 0.3778, 0.875, 0.1314], ["Si", 0.6223, 0.125, 0.1314], ["Ge", 0.8778, 0.375, 0.1314], ["Si", 0.6223, 0.625, 0.1314], ["Ge", 0.8778, 0.875, 0.1314], ["Si", 0.0037, 0.0016, 0.0884], ["Ge", 0.2445, 0.2494, 0.0875], ["Si", 0.0005, 0.504, 0.0862], ["Ge", 0.2511, 0.7471, 0.0849], ["Si", 0.5038, 0.0019, 0.0878], ["Ge", 0.7459, 0.2464, 0.0871], ["Si", 0.4987, 0.5054, 0.0871], ["Ge", 0.7517, 0.7457, 0.0864], ["Si", 0.1134, 0.3708, 0.0436], ["Ge", 0.3818, 0.1284, 0.0441], ["Si", 0.1214, 0.8781, 0.0438], ["Ge", 0.3895, 0.6328, 0.0372], ["Si", 0.6144, 0.3736, 0.0458], ["Ge", 0.8868, 0.1291, 0.0434], ["Si", 0.6236, 0.8745, 0.0453], ["Ge", 0.8827, 0.6283, 0.0375], ["Si", 0.9898, 0.2591, 0.9955], ["Ge", 0.2314, 0.0241, 0.0023], ["Si", 0.9921, 0.7816, 0.996], ["Ge", 0.2567, 0.4821, 0.003], ["Si", 0.4745, 0.276, 0.0009], ["Ge", 0.7739, 0.9802, 0.0044], ["Si", 0.5183, 0.769, 0.9936], ["Ge", 0.758, 0.4719, 0.0022], ["Y", 0.7785, 0.1631, 0.8129], ["O", 0.7823, 0.3562, 0.7926], ["O", 0.0187, 0.998, 0.9081], ["O", 0.4899, 0.0659, 0.5869], ["Y", 0.7048, 0.1532, 0.6879], ["Y", 0.8375, 0.872, 0.5244], ["O", 0.7616, 0.0146, 0.8669], ["O", 0.0446, 0.3246, 0.6438], ["Ga", 0.3201, 0.7974, 0.6849], ["O", 0.867, 0.3527, 0.9899], ["Ga", 0.755, 0.6947, 0.7677], ["O", 0.7017, 0.4777, 0.95], ["Ga", 0.8551, 0.4772, 0.8232], ["O", 0.0503, 0.6645, 0.7181], ["O", 0.9527, 0.7298, 0.6383], ["O", 0.8173, 0.8471, 0.7878], ["O", 0.9726, 0.3999, 0.8553], ["O", 0.8337, 0.122, 0.742], ["O", 0.7403, 0.9519, 0.5814], ["O", 0.0535, 0.5388, 0.5793], ["Ga", 0.1634, 0.8702, 0.5192], ["Y", 0.3299, 0.3175, 0.9102], ["Ga", 0.7365, 0.3678, 0.6297], ["Y", 0.5807, 0.4118, 0.8417], ["O", 0.265, 0.4517, 0.8685], ["O", 0.7085, 0.7698, 0.4887], ["O", 0.1245, 0.146, 0.989], ["O", 0.4549, 0.9965, 0.4848], ["O", 0.6303, 0.2437, 0.626], ["O", 0.7671, 0.6132, 0.7149], ["O", 0.3638, 0.3651, 0.9831], ["O", 0.7446, 0.033, 0.9511], ["O", 0.6072, 0.7779, 0.7486], ["O", 0.4298, 0.8996, 0.7954], ["O", 0.5274, 0.3421, 0.7771], ["Y", 0.5717, 0.9119, 0.6166], ["O", 0.4223, 0.8599, 0.9727], ["O", 0.464, 0.5702, 0.8603], ["Ga", 0.4292, 0.2589, 0.7425], ["O", 0.1421, 0.5248, 0.7914], ["Y", 0.1743, 0.3887, 0.5974], ["O", 0.1173, 0.6152, 0.4527], ["O", 0.2199, 0.9999, 0.8272], ["O", 0.0386, 0.07, 0.5981], ["O", 0.2888, 0.7879, 0.8914], ["O", 0.5277, 0.2634, 0.5367], ["Ga", 0.1668, 0.3945, 0.7555], ["O", 0.1975, 0.5001, 0.9508], ["O", 0.6133, 0.7149, 0.6173], ["O", 0.7914, 0.5223, 0.6289], ["O", 0.3392, 0.4028, 0.6367], ["Y", 0.9735, 0.2327, 0.7052], ["O", 0.5473, 0.5072, 0.4792], ["O", 0.9188, 0.557, 0.9299], ["O", 0.7412, 0.3049, 0.4956], ["O", 0.3702, 0.3743, 0.4533], ["O", 0.7477, 0.5059, 0.8665], ["Y", 0.9666, 0.9701, 0.7616], ["O", 0.9728, 0.914, 0.6955], ["O", 0.471, 0.8626, 0.6774], ["O", 0.6378, 0.113, 0.4568], ["O", 0.0859, 0.8135, 0.798], ["Ga", 0.6037, 0.3968, 0.5159], ["O", 0.3107, 0.3755, 0.7262], ["O", 0.8744, 0.1385, 0.6512], ["O", 0.1981, 0.8131, 0.6478], ["Y", 0.0967, 0.8342, 0.8748], ["O", 0.8837, 0.8751, 0.4514], ["Y", 0.5115, 0.7136, 0.8136], ["Ga", 0.0533, 0.659, 0.7771], ["Ga", 0.2985, 0.6247, 0.8634], ["O", 0.0307, 0.8203, 0.5495], ["Ga", 0.108, 0.1213, 0.9293], ["O", 0.8967, 0.6128, 0.7926], ["O", 0.5463, 0.4818, 0.6899], ["O", 0.2228, 0.2014, 0.4873], ["Ga", 0.7127, 0.6172, 0.5877], ["Y", 0.4189, 0.0815, 0.8271], ["O", 0.3077, 0.7025, 0.81], ["Y", 0.8489, 0.375, 0.9145], ["Y", 0.582, 0.6797, 0.6864], ["O", 0.0756, 0.9733, 0.4795], ["O", 0.5997, 0.0819, 0.7923], ["O", 0.5109, 0.1872, 0.698], ["O", 0.956, 0.4547, 0.4782], ["Y", 0.8959, 0.4448, 0.541], ["O", 0.1005, 0.1091, 0.7338], ["O", 0.8677, 0.0778, 0.5239], ["Y", 0.4331, 0.2188, 0.6312], ["Ga", 0.3807, 0.4811, 0.685], ["Ga", 0.2039, 0.0617, 0.6069], ["O", 0.7931, 0.3493, 0.6882], ["O", 0.6932, 0.966, 0.669], ["Y", 0.0581, 0.1298, 0.5241], ["Ga", 0.2441, 0.0538, 0.7161], ["Ga", 0.8598, 0.9625, 0.9149], ["O", 0.8799, 0.811, 0.887], ["O", 0.8231, 0.2923, 0.585], ["Ga", 0.1248, 0.1439, 0.8296], ["O", 0.7176, 0.2616, 0.8738], ["O", 0.2495, 0.0101, 0.945], ["Ga", 0.7702, 0.8612, 0.8434], ["Ga", 0.0637, 0.7865, 0.679], ["O", 0.517, 0.2209, 0.9564], ["O", 0.2277, 0.9948, 0.5514], ["Y", 0.5342, 0.9599, 0.7421], ["O", 0.9728, 0.095, 0.8174], ["O", 0.3563, 0.1139, 0.7558], ["O", 0.6432, 0.5738, 0.7894], ["O", 0.4648, 0.2524, 0.8673], ["Ga", 0.1264, 0.429, 0.8403], ["O", 0.1657, 0.2917, 0.8034], ["O", 0.263, 0.7798, 0.4888], ["O", 0.0296, 0.4086, 0.7249], ["O", 0.6856, 0.4792, 0.5569], ["O", 0.9913, 0.2444, 0.9424], ["Y", 0.8738, 0.9474, 0.6367], ["Ga", 0.3678, 0.9054, 0.9208], ["O", 0.2806, 0.0793, 0.659], ["Y", 0.3819, 0.1276, 0.5284], ["O", 0.6499, 0.7628, 0.8587], ["Ga", 0.9944, 0.6897, 0.5833], ["Y", 0.6731, 0.4342, 0.7407], ["O", 0.2566, 0.8882, 0.7316], ["Ga", 0.962, 0.2219, 0.6075], ["O", 0.8825, 0.8728, 0.9793], ["O", 0.1862, 0.1966, 0.8839], ["O", 0.1201, 0.6343, 0.8736], ["Y", 0.6099, 0.1263, 0.9066], ["Y", 0.7404, 0.6536, 0.9129], ["Y", 0.6996, 0.1531, 0.5541], ["Ga", 0.0756, 0.594, 0.9285], ["O", 0.0359, 0.2997, 0.5562], ["O", 0.0712, 0.7466, 0.9546], ["O", 0.2701, 0.2087, 0.5856], ["O", 0.6168, 0.7158, 0.9624], ["O", 0.4653, 0.0004, 0.8883], ["O", 0.374, 0.6437, 0.6947], ["Ga", 0.2617, 0.8563, 0.7923], ["O", 0.8422, 0.6763, 0.5579], ["Y", 0.9246, 0.5366, 0.6824]]}, "definitions": "The barrier for holes is the channel's valence edge less the insulator's, and that for electrons is the insulator's conduction edge less the channel's. By our own rule, the glass's valence edge passes over one filled level for every 20 anions, which in oxides usually puts it 0.2 to 0.7 eV under the highest, and with nitrogen can put it further. Its conduction edge passes over up to as many empty levels that are spread over fewer than ten atoms.", "run_times": ["r²SCAN and HSE06 on the channel's crystal in our DFT code (8 atoms): 40 s on 16 vCPUs (AMD EPYC).", "melt, quench and vibrations of the glass with PET-MAD, 6 runs (110 atoms): 2,255 to 2,352 s each on 4 vCPUs (AMD EPYC).", "r²SCAN relaxation of the glass in our DFT code, 6 runs (110 atoms): 158 to 882 s each on 16 vCPUs (AMD EPYC, Intel Xeon).", "levels of the glass in our DFT code, once with HSE06 and twice with dielectric-dependent PBE0, 6 runs (110 atoms): 280 to 1,529 s each on 16 vCPUs (AMD EPYC, Intel Xeon).", "melt and quench of the insulator on the channel with PET-MAD, 10 runs (229 atoms): 613 to 1,664 s each on 16 vCPUs (AMD EPYC, Intel Xeon).", "r²SCAN relaxation of the stack in our DFT code, 10 runs (229 atoms): 154 to 571 s each on 16 vCPUs (AMD EPYC, Intel Xeon)."]}